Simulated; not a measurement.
{"formula": "AgMgP2O7", "space_group": "C2", "property": "lattice thermal conductivity", "of": {"temperature_K": 600}, "method": {"name": "the phonons' Boltzmann equation with three-phonon, four-phonon and isotope scattering but none by spins, and wave-like tunnelling between branches, on forces from r²SCAN", "program": "The DFT code, phono3py 4.13 and FourPhonon 1.3, with our own scripts for the force constants", "known_error": "In our test of r²SCAN near 300 K on 7 crystals with such strongly damped phonons, it was typically a factor of 1.4 from the measured value, and mostly too low. None of those was a metal or a magnet, or held hydrogen."}, "notes": ["The crystal is taken as perfectly ordered, and any mixing of its elements on one kind of site, as in a solid solution, would usually lower the conductivity, and greatly if their masses differ widely.", "The conductivity is a mean over directions, for the perfect lattice as it is at 0 K, whether or not that survives to this temperature.", "The force constants were fitted to the forces in 70 randomly displaced supercells, with Born charges found by perturbation theory with PBEsol+U, on the crystal as relaxed in that, with a U of 5 eV on Ag.", "The forces are those of the antiferromagnetic state that was calculated, at 0 K. Heat that the spins carry is left out, and so is their scattering of phonons. That scattering would lower the lattice's part, above all where the spins are disordered. In our test at 300 K, MnF₂, MnO and MnTe, and NiO and Fe₂O₃ with a U, came out at 0.7 to 1.4 times their measured conductivities, but Cr₂O₃ at 3.4 times.", "The strongest bonds set the cubic forces' share, which says little of a loosely held atom.", "The carriers' medians are weighted by the heat that each mode carries, and that of the free path needn't be the product of the other two. These medians follow whichever modes still carry the heat, so more scattering can raise them.", "Branches are counted from the lowest at each wavevector.", "The phonons' mesh has 770 wavevectors, and a listed mode's share of the heat is that of all its equivalent wavevectors together. The modes nearest Γ also stand for the longer waves that the mesh misses, so their shares, and those of the lowest frequencies, depend on the mesh. The four-phonon rates are sampled at random, so the lifetime and share of a mode that is scattered mostly that way can be far off.", "Tunnelling between branches is in the conductivity, and is left out of the shares of the heat and of the medians.", "The heat capacity and the diffusivity too are the vibrations' alone.", "Wavevectors q are in the reciprocal axes of the conventional cell. After ≡ comes the shortest equivalent one.", "The remaining notes are on the crystal's structure and ground state.", "r²SCAN can choose the wrong magnetic order, or give one to a crystal that really has none."], "caution": "Some of these results are doubtful; see the notes after them.", "values": {"conductivity_W_per_m_K": 1.8, "conductivity_by_axis_W_per_m_K": {"a": 1.6, "b": 1.7, "c": 2.0}, "principal_conductivities_W_per_m_K": [1.4, 1.7, 2.4], "isotopically_pure_conductivity_W_per_m_K": 1.8, "conductivity_in_100_nm_grains_W_per_m_K": 1.7, "conductivity_by_axis_within_one_100_nm_grain_W_per_m_K": {"a": 1.4, "b": 1.5, "c": 1.8}, "frequency_below_which_heat_is_carried_in_100_nm_grains_cm-1": {"50%": 86, "90%": 350}, "percent_of_heat_by_the_lowest_three_branches_in_100_nm_grains": 62, "lattice_thermal_diffusivity_mm2_per_s": 0.58, "isochoric_heat_capacity_MJ_per_m3_K": 3.15, "heat_carriers": {"median_free_path_nm": 5.5, "median_speed_km_per_s": 3.2, "median_lifetime_ps": 1.7, "percent_of_heat_capacity_that_carries_half_the_heat": 0.78}, "frequency_below_which_heat_is_carried_cm-1": {"50%": 76, "90%": 320}, "percent_of_heat_by_frequency_cm-1": {"0 to 50": 32, "50 to 100": 32, "100 to 150": 12, "150 to 200": 7, "200 to 250": 4, "250 to 300": 3, "300 to 350": 2, "350 to 400": 3, "400 to 450": 1, "450 to 500": 0, "over 500": 5}, "percent_of_heat_by_branch": {"1": 11, "2": 34, "3": 21, "4": 7, "5": 1, "6": 1, "7 to 33": 24}, "modes_that_carry_the_most_heat": [{"branch": 3, "at": "q = (1/7, 0, 0)", "equivalent_wavevectors": 2, "frequency_cm-1": 50, "speed_km_per_s": 6.6, "lifetime_ps": 8.1, "percent_of_heat": 4.3}, {"branch": 3, "at": "q = (0, 0, 1/11)", "equivalent_wavevectors": 2, "frequency_cm-1": 46, "speed_km_per_s": 6.5, "lifetime_ps": 7.5, "percent_of_heat": 3.6}, {"branch": 2, "at": "q = (1/7, 0, −1/11)", "equivalent_wavevectors": 2, "frequency_cm-1": 30, "speed_km_per_s": 3.2, "lifetime_ps": 24, "percent_of_heat": 3.0}, {"branch": 3, "at": "q = (0, 1/5, 0)", "equivalent_wavevectors": 2, "frequency_cm-1": 56, "speed_km_per_s": 6.8, "lifetime_ps": 4.5, "percent_of_heat": 3.0}, {"branch": 2, "at": "q = (0, 1/5, 1/11)", "equivalent_wavevectors": 4, "frequency_cm-1": 36, "speed_km_per_s": 3.4, "lifetime_ps": 12, "percent_of_heat": 2.9}, {"branch": 2, "at": "q = (1/7, 1/5, 0)", "equivalent_wavevectors": 4, "frequency_cm-1": 42, "speed_km_per_s": 3.8, "lifetime_ps": 7.8, "percent_of_heat": 2.5}, {"branch": 2, "at": "q = (1/7, 1/5, 1/11)", "equivalent_wavevectors": 4, "frequency_cm-1": 52, "speed_km_per_s": 3.8, "lifetime_ps": 9.2, "percent_of_heat": 2.4}, {"branch": 2, "at": "q = (0, 0, 1/11)", "equivalent_wavevectors": 2, "frequency_cm-1": 31, "speed_km_per_s": 4.5, "lifetime_ps": 8.8, "percent_of_heat": 2.0}], "heat_capacity_weighted_anharmonic_linewidth_percent_of_frequency": 6.3, "cubic_forces_at_classical_thermal_displacements_percent_of_harmonic": 19, "four_phonon_percent_of_heat_carrying_phonons_scattering": 26, "tunnelling_percent_of_conductivity": 32}, "structure": {"cell": {"a": 6.718, "b": 8.455, "c": 4.556, "beta": 104.14}, "sites": [["Ag", "2a", 0, 0, 0], ["Mg", "2a", 0, 0.6193, 0], ["P", "4c", 0.2033, 0.2958, 0.4123], ["O", "2b", 0, 0.2341, 0.5], ["O", "4c", 0.1323, 0.8003, 0.2883], ["O", "4c", 0.1698, 0.4532, 0.2589], ["O", "4c", 0.2457, 0.1609, 0.2095]], "relaxed_in": "r²SCAN", "starting_structure": "a guess, made by putting other elements into another crystal's structure, and relaxing or resizing it with learned potentials"}, "ground_state": {"method": "r²SCAN", "program": "dft", "energy_above_hull_meV_per_atom": 1, "magnetic_order": "antiferromagnetic"}, "notes_on_the_results": {"notes": ["The direction of the lowest principal value lies 26° from a.", "The conductivity would be 30% higher without four-phonon scattering, and unchanged in the relaxation-time approximation.", "Our own correction for the longest sound waves, which phono3py's mesh samples poorly, gives 10% of the conductivity.", "The grains' walls are taken to scatter every phonon. The conductivity in grains includes 0.58 W/(m K) of tunnelling, which was calculated again with the walls' scattering added to the modes' widths. The values by axis within one grain include tunnelling.", "Tunnelling isn't calculated again for the mean values without four-phonon scattering and with one isotope of each element, but is held at 0.58 W/(m K).", "By the fitted force constants, the lowest optical mode at Γ is 68 cm⁻¹, with 64% of its kinetic energy on Ag, 22% on O and 12% on P; and the lowest mode of the waves that double the cell, at the zone-boundary point q = (1, 0, 0) ≡ (0, 1, 0), is 46 cm⁻¹, with 97% of its kinetic energy on Ag. A mode can be low because its atoms are heavy, so these shares needn't show which atom is held most loosely.", "At 600 K its phonons are strongly damped. Heat then also shifts their frequencies, which is left out, and can change the value by a third or more.", "A separate calculation of its harmonic spectrum, by frozen waves, found no imaginary mode at its own wavevectors.", "The remaining notes are on the crystal's structure and ground state.", "Without a U, the gap in r²SCAN of a compound with moments on an open d shell can be several times too narrow."]}, "run_times": {"this_property": ["Drawing of randomly displaced supercells: 3 s on 4 vCPUs (AMD EPYC).", "r²SCAN single point, 74 runs (spin-polarised): from 13 s (66 atoms, 6 k-points) to 1.7 min (110 atoms, 18 k-points) on 16 vCPUs, summing to 42 min.", "PBEsol+U single point, 4 runs (22 atoms, spin-polarised): from 10 s (24 k-points, light settings) to 20 s (45 k-points) on 4 vCPUs (AMD EPYC), summing to 58 s.", "PBEsol+U single point, 2 runs (22 atoms, spin-polarised): 15 s (144 k-points) and 22 s (192 k-points) on 16 vCPUs (AMD EPYC).", "PBEsol+U search for the lowest filling of the orbitals, 2 runs (22 atoms, 12 k-points, spin-polarised, light settings): 7 to 8 s each on 4 vCPUs (AMD EPYC).", "PBEsol+U relaxation (22 atoms, 96 k-points, spin-polarised, 6 steps): 21 s on 16 vCPUs (AMD EPYC).", "PBEsol+U single point with band energies, 3 runs (22 atoms, 144 k-points, spin-polarised): from 18 s (bands at 15 k-points) to 50 s (bands at 170 k-points) on 16 vCPUs (AMD EPYC), summing to 95 s.", "PBEsol+U DFPT permittivity and Born charges with their ground state (22 atoms, 144 k-points, further k-points of its own for the field's response, spin-polarised): 2.3 min on 16 vCPUs (AMD EPYC).", "phono3py and FourPhonon, phonon Boltzmann transport with three-phonon scattering and randomly sampled four-phonon processes, after a fit of force constants to given forces (11 atoms, 770 three-phonon q-points): 8.9 min on 16 vCPUs (AMD EPYC).", "Together these used 15 vCPU-hours."]}}